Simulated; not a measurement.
{"formula": "SrLaMnWO6", "space_group": "I-4", "property": "a calculation that gave no result", "of": {"calculation": "magnetocrystalline anisotropy", "settings": {"functional": "r2SCAN", "self-consistent": false}}, "method": {"name": "magnetocrystalline anisotropy, for the crystal as relaxed in r²SCAN+U (U = 1.7 eV on Mn and 3 eV on W)", "program": "dft"}, "notes": ["The remaining notes are on the crystal's structure and ground state.", "The gap in r²SCAN+U may be too narrow, but a U on Mo or W can also open a gap in a crystal that is really a metal.", "The magnetic orders were compared without spin–orbit coupling, which is strong on W, and can change which is lowest.", "r²SCAN+U can choose the wrong magnetic order, or give one to a crystal that really has none."], "caution": "The crystal's structure or ground state is in some doubt; see the notes after the results.", "structure": {"cell": {"a": 5.733, "c": 8.002}, "sites": [["Sr", "2a", 0, 0, 0], ["La", "2b", 0, 0, 0.5], ["Mn", "2c", 0, 0.5, 0.25], ["W", "2d", 0, 0.5, 0.75], ["O", "4f", 0, 0.5, 0.5123], ["O", "8g", 0.1792, 0.1978, 0.7379]], "relaxed_in": "r²SCAN+U (U = 1.7 eV on Mn and 3 eV on W)", "starting_structure": "a calculated one from the Materials Project"}, "ground_state": {"method": "r²SCAN+U", "program": "dft", "energy_above_hull_meV_per_atom": 47, "magnetic_order": "antiferromagnetic"}, "notes_on_the_results": {"notes": ["The anisotropy is not settled, since spin–orbit coupling cants the spins or mixes the levels too strongly for second variation to hold. Second variation gives K = 0.95 MJ/m³, which isn't given as a value. Spin–orbit coupling is added to the collinear state by second variation. In r²SCAN the spin moments within atomic spheres are Mn ±4.06, W ±0.37 μB. This calculation leaves out the U, so its moments and gap differ from the ground state's. The magnetic atoms are taken to be those of Mn and W. Without spin–orbit coupling, and on a rough k-mesh, the gap is about 0.3 eV. The finest k-mesh has 512 points, with 148 empty bands and a smearing of 0.05 eV.", "The remaining notes are on the crystal's structure and ground state.", "The lowest calculated mixture of competing phases rests on the fitted energy of W, with which that metal's compounds are usually off by 0.1 eV for each of its atoms, and seldom by over 0.3. Alloys and other metal-rich compounds of W are left out in r²SCAN+U, and one of them might lower the mixture."]}, "run_times": {"this_calculation": ["r²SCAN single point with force-theorem magnetic anisotropy (20 atoms, 32 k-points, spin-polarised): 1.9 min on 4 vCPUs (AMD EPYC).", "r²SCAN single point with force-theorem magnetic anisotropy, 2 runs (20 atoms, 64 k-points, spin-polarised): 59 s and 2.8 min (512-point k-mesh for the non-self-consistent bands) on 16 vCPUs (AMD EPYC).", "pymatgen, Ewald sums of magnetic dipoles: 1 s on 4 vCPUs (Intel Xeon).", "Together these used 68 vCPU-minutes."]}}